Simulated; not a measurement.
{"formula": "MnPtGa", "space_group": "P6_3/mmc", "property": "relaxed structure and ground state", "method": {"name": "revPBE", "program": "dft", "in_general": "The crystal is relaxed with density functional theory in a plane-wave PAW code, using revPBE, a GGA functional, with spin. DFT starts from a learned potential's guess (PET-MAD or PET-OMat) where that lies near the starting structure, and from the starting structure too where the guess goes far. A few collinear magnetic orders are tried wherever a moment survives, and the relaxation keeps the starting symmetry unless such an order lowers it. All this is at 0 K, for perfectly ordered crystals, without zero-point energy, spin–orbit coupling, a Hubbard U or long-range dispersion forces."}, "structure": {"cell": {"a": 4.374, "c": 5.6}, "sites": [["Mn", "2a", 0, 0, 0], ["Pt", "2c", "1/3", "2/3", 0.25], ["Ga", "2d", "1/3", "2/3", 0.75]], "relaxed_in": "revPBE", "starting_structure": "a measured one from the Crystallography Open Database", "before_relaxation": {"space_group": "P6_3/mmc", "cell": {"a": 4.328, "c": 5.576}, "sites": [["Mn", "2a", 0, 0, 0], ["Pt", "2c", "1/3", "2/3", 0.25], ["Ga", "2d", "1/3", "2/3", 0.75]]}}, "values": {"volume_Å3_per_atom": 15.46, "density_g_per_cm3": 11.45, "formation_energy_eV_per_atom": -0.476, "band_gap_eV": 0.0, "magnetic_order": "antiferromagnetic", "net_spin_moment_μB_per_formula_unit": 0.0, "largest_atomic_spin_moment_μB": 3.76}, "measured": ["Measured at an unlisted temperature: a = 4.328 Å and c = 5.576 Å (Journal of the Less-Common Metals 99, 125, 1984; COD 1523336). The relaxed volume is 2.6% larger."], "notes_on_the_results": {"notes": ["Relaxed MnPtGa: space group P6_3/mmc, 6 atoms in the primitive cell, 15.46 Å³ per atom, 11.45 g/cm³", "Neighbours: Mn has 2 Mn at 2.80 Å, 6 Pt at 2.89 Å and 6 Ga at 2.89 Å. Pt has 5 Ga (3 at 2.53 and 2 at 2.80 Å) and 6 Mn at 2.89 Å. Ga has 5 Pt (3 at 2.53 and 2 at 2.80 Å) and 6 Mn at 2.89 Å. The shortest Pt–Pt distance is 3.77 Å and Ga–Ga 3.77 Å.", "Formation energy: −0.476 eV per atom, from α-Mn (space group I-43m, taken as ferrimagnetic, unlike the real metal), fcc Pt (space group Fm-3m) and α-Ga (space group Cmce).", "Magnetism: antiferromagnetic, with no net moment. Spins are opposed in all of the Mn–Mn pairs at 2.80 Å. The spins form alternating (001) layers, 2.8 Å apart. The moments within atomic spheres, whose radii are about 0.4 of each atom's shortest bond and so grow with it, are Mn ±3.76 μB.", "This is the lowest state found from seven collinear starts. On the structure relaxed from parallel spins, rougher runs with fewer k-points give the states these energies in meV per Mn, by the share of Mn–Mn pairs that are opposed: half at 2.82 Å and none at 4.37 Å, −7.0; this order (all at 2.82 Å and none at 4.37 Å), −4.9; parallel, 0; none at 2.82 Å and 1/3 at 4.37 Å, +15.1. With each relaxed and with the full k-points, this state lies 14.0 meV per Mn below parallel spins. The order that is lowest in the list ends 2.0 meV per Mn above this one. The list leaves out further states, from +49 up.", "Band gap (revPBE): none, so it is a metal. The density of states at the Fermi level, averaged over about 0.1 eV, is 0.46 per eV per atom."]}, "run_times": {"this_calculation": ["revPBE single point, 12 runs (spin-polarised): from 4 s (6 atoms, 108 k-points) to 52 s (12 atoms, 224 k-points, light settings) on 4 vCPUs, summing to 4.8 min.", "revPBE single point (24 atoms, 112 k-points, spin-polarised, light settings): 8 s on 16 vCPUs (AMD EPYC).", "revPBE relaxation (6 atoms, 567 k-points, spin-polarised, 6 steps): 10 s on 4 vCPUs (AMD EPYC).", "revPBE relaxation, 5 runs (spin-polarised): from 4 s (6 atoms, 1,089 k-points, 4 steps) to 19 s (12 atoms, 605 k-points, 5 steps) on 16 vCPUs, summing to 48 s.", "revPBE single point with band energies (6 atoms, 1,210 k-points, bands at 300 k-points, spin-polarised): 9 s on 16 vCPUs (AMD EPYC).", "Together these used 37 vCPU-minutes."]}}